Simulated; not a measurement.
{"formula": "Rb2PbF6", "space_group": "P-3m1", "property": "effective masses", "method": {"name": "r²SCAN without spin–orbit coupling or phonons, as the bare bands' conductivity masses, averaged over each edge's carriers at 300 K", "program": "The DFT code and BoltzTraP2 26.3.1", "known_error": "We have no test on bands as narrow as its holes', whose masses depend strongly on the functional, and whose real carriers often hop as small polarons, while in our tests the electrons' masses of 12 semiconductors were 8% off HSE06's."}, "notes": ["A carrier's mass is the harmonic mean over directions.", "The distance to the next band is the least at one k-point, among the states within 0.1 eV of the edge.", "The remaining notes are on the crystal's structure and ground state.", "The gap of a halide in r²SCAN is typically 25 to 35% too narrow, by our tests."], "caution": "The crystal's structure or ground state is in some doubt; see the notes after the results.", "values": {"electron_mass_mₑ": 1.0, "electron_masses_by_direction_mₑ": {"in the ab plane": 0.97, "along c": 1.2}, "electron_density_of_states_mass_mₑ": 1.0, "effective_density_of_conduction_states_at_300_K_per_cm3": 2.5e+19, "conduction_bottom_at": "Γ", "distance_to_the_next_conduction_band_eV": "over 5", "hole_mass_mₑ": 9.9, "hole_masses_by_direction_mₑ": {"in the ab plane": 8.3, "along c": 17}, "hole_density_of_states_mass_mₑ": 24, "effective_density_of_valence_states_at_300_K_per_cm3": 3e+21, "valence_top_at": "M", "distance_to_the_next_valence_band_eV": 0.0}, "structure": {"cell": {"a": 6.173, "c": 4.767}, "sites": [["Rb", "2d", "1/3", "2/3", 0.2922], ["Pb", "1a", 0, 0, 0], ["F", "6i", 0.1641, 0.8359, 0.7667]], "relaxed_in": "r²SCAN", "starting_structure": "a calculated one, made by putting other elements into a structure from the Materials Project or the Crystallography Open Database and relaxing it with the learned potential PET-OMat"}, "ground_state": {"method": "r²SCAN", "program": "dft", "energy_above_hull_meV_per_atom": 0, "magnetic_order": "none"}, "notes_on_the_results": {"notes": ["Electrons, whose edge lies at Γ: 0.97 mₑ in the ab plane and 1.25 along c, with a harmonic mean of 1.05. Their density-of-states mass, with all bands and valleys, is 1.00 mₑ. At the edge's own wavevector, the next band lies 5.80 eV higher. Among the states within 0.1 eV of the edge, that vertical distance falls to about 5.38 eV.", "The remaining notes are on the crystal's structure and ground state.", "Learned potentials relaxed some other structures of this formula and put them higher, and DFT didn't calculate them, so one may still be lower."]}, "run_times": {"this_property": ["r²SCAN single point with band energies, 3 runs (9 atoms, 80 k-points): from 5 s (bands at 1 k-point) to 10 s (bands at 95 k-points) on 4 vCPUs (Intel Xeon), summing to 23 s.", "r²SCAN single point with band energies, 3 runs (9 atoms, 80 k-points): from 4 s (bands at 287 k-points) to 9 s (bands at 320 k-points) on 16 vCPUs (Intel Xeon), summing to 19 s.", "BoltzTraP2, band interpolation and Boltzmann transport (9 atoms, 10 bands, 395 irreducible k-points): 9 s on 4 vCPUs (AMD EPYC).", "Together these used 7.2 vCPU-minutes."]}}